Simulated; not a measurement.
{"formula": "CaMgGe", "space_group": "Pnma", "property": "point defect", "of": {"defect": "Mg vacancy"}, "method": {"name": "r²SCAN supercell at one k-point, searched from several starting structures in PBEsol, corrected for its size, and set against HSE06's band edges", "program": "VASP 6.6.1, with our DFT code for the band edges and the permittivity, and pydefect 0.10.1 for the correction", "known_error": "This sort of defect wasn't checked systematically, but donors' levels deeper than 0.1 eV were 0.4 eV from measured ones on average, and anion vacancies' 0.6 eV; formation energies were 0.5 eV off for Schottky and Frenkel pairs, nearly all in halides, and a like calculation of neutral oxygen vacancies was 0.8 eV off."}, "notes": ["Charges from +2 to −2 were calculated, in a supercell of 48 atoms whose images lie 11.2 Å apart. There, at one mean-value k-point, away from Γ, VASP relaxed 18 defect structures with PBEsol, and then, with r²SCAN, the best at each charge that the defect held. A relaxation stops, often at its first step in the second functional, once it is predicted to gain under 4 meV more in the first or 8 meV in the second, and that gain is counted. One that runs out of steps may have up to 50 meV left. The size correction (after Kumagai and Oba) uses a static permittivity of 24 to 28 by axis, from our DFT code's perturbation theory with r²SCAN. That functional gives this crystal a direct gap of only 0.28 eV, so the permittivity is a rough one, from a coarse k-mesh that avoids the points of high symmetry.", "At a charge of 0 or above, the vacancy's holes can bond the anions around it in many ways. So further starting structures brought those anions together, or moved one towards the empty site. The most promising new structures, if any, were also relaxed in r²SCAN, and count where it finds them clearly lower. A still lower one isn't ruled out."], "caution": "Some of these results are doubtful; see the notes after them.", "structure": {"cell": {"a": 7.5, "b": 4.439, "c": 8.33}, "sites": [["Ca", "4c", 0.0197, 0.25, 0.1805], ["Mg", "4c", 0.1428, 0.25, 0.5634], ["Ge", "4c", 0.2691, 0.25, 0.8856]], "relaxed_in": "r²SCAN", "starting_structure": "a calculated one from the Materials Project"}, "values": {"host_band_gap_eV": 0.29, "stable_charges": [0, -1, -2], "transition_levels": [{"charges": "0/-1", "above_valence_band_eV": 0.01, "below_conduction_band_eV": 0.28, "kind": "shallow acceptor"}, {"charges": "-1/-2", "above_valence_band_eV": 0.02, "below_conduction_band_eV": 0.27, "kind": "shallow acceptor"}], "formation_energy_with_fermi_level_at_valence_band_top_eV": {"0": 1.14, "-1": 1.15, "-2": 1.17}, "formation_energy_with_fermi_level_in_mid_gap_eV": 0.88, "growth_for_these_energies": {"favours_the_defect": "most", "chemical_potentials_from_elements_at_0_K_eV": {"Mg": -0.47}, "in_equilibrium_with": ["solid CaGe from the Materials Project"]}, "opposite_growth": {"chemical_potentials_from_elements_at_0_K_eV": {"Mg": 0.0}, "in_equilibrium_with": ["elemental Mg"], "adds_to_formation_energy_eV": 0.47}}, "ground_state": {"method": "r²SCAN", "program": "our DFT code", "energy_above_hull_meV_per_atom": 0, "magnetic_order": "none"}, "notes_on_the_results": {"notes": ["Aligned by the mean electrostatic potential, HSE06's valence-band top lies 0.08 eV below r²SCAN's, and its conduction-band bottom 0.02 eV above r²SCAN's, whose gap is 0.19 eV with the supercell's settings. Unless it is said below, a deep level stays put while those edges move, so its depth changes by that edge's shift.", "The level (0/−1) is shallow: no deeper state of its hole was found by a search that began in PBEsol, and a hydrogen-like model with a calculated band mass of 0.3 free-electron masses binds it by under 0.01 eV. The level (−1/−2) is shallow: no deeper state of its hole was found by a search that began in PBEsol, and a hydrogen-like model with a calculated band mass of 0.3 free-electron masses binds it by roughly 0.024 eV.", "At a charge of −2, its 4 nearest Ge (at first 2.75 to 2.85 Å away) move about 0.1 Å outwards, its 2 nearest Mg (at first 3.26 Å away) move about 0.05 Å inwards, and its 3 nearest Ca (at first 3.31 Å away) move about 0.2 Å inwards.", "With the Fermi level at the valence-band top, the formation energy is 2.79 eV at a charge of +2. By these runs that charge is never stable, and in a larger cell the defect may not keep it.", "The remaining notes are on the crystal's structure and ground state.", "Learned potentials relaxed some other structures of this formula and put them higher, and DFT didn't calculate them, so one may still be lower.", "In r²SCAN, a gap as narrow as this crystal's is often half the real one, or less."]}, "run_times": {"this_property": ["Our DFT code, r²SCAN single point (12 atoms, 45 k-points): 7 s on 4 vCPUs (AMD EPYC).", "Our DFT code, HSE06 single point with band energies, 2 runs (12 atoms, 54 k-points, bands at 4 k-points): 96 s to 2.0 min each on 16 vCPUs (AMD EPYC).", "Our DFT code, r²SCAN single point with band energies (12 atoms, 72 k-points, bands at 4 k-points): 12 s on 4 vCPUs (AMD EPYC).", "Our DFT code, r²SCAN DFPT permittivity and Born charges with their ground state (12 atoms, 45 k-points): 3.3 min on 16 vCPUs (AMD EPYC).", "Our DFT code, r²SCAN DFPT Γ-point phonons with their ground state (12 atoms, 45 k-points): 9.2 min on 16 vCPUs (AMD EPYC).", "pydefect, finite-size charge corrections, 12 runs: 1 to 3 s each on 4 vCPUs, summing to 24 s.", "Its runs, timed or not, include those on the perfect crystal, and any on an element, but not those behind its hull of competing phases."]}}